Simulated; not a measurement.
{"formula": "In2S3", "space_group": "I4_1/amd", "property": "band gap under pressure", "method": {"name": "r²SCAN, from cells of slightly less and more volume with the shape and atoms relaxed, at 0 K", "program": "dft", "known_error": "In our tests of r²SCAN on nine mostly stiff crystals without moments, the gap's dE/d ln V was on average 1.0 eV from the measured one and its dE/dP 7 meV per GPa, though a soft crystal's error per GPa can be many times that."}, "notes": ["The remaining notes are on the crystal's structure and ground state.", "The gap in r²SCAN is typically 20 to 30% too narrow, by our tests."], "values": {"gap_slope_with_pressure_meV_per_GPa": 84.4, "gap_slope_with_log_volume_eV": -4.82, "least_direct_gap_slope_with_log_volume_eV": null, "hydrostatic_bulk_modulus_GPa": 57.1}, "measured": ["The measured bulk modulus is 57 ± 4 GPa, at 300 K, by x-ray diffraction under pressure, on a powder (Gallego-Parra et al., Physical Chemistry Chemical Physics, 2021).", "Crystals usually soften as they warm, so a modulus that is measured at room temperature tends to lie below the true one at 0 K.", "Measured: bulk modulus 63 GPa (powder, high-pressure X-ray diffraction).", "Measured on In2S3 (spinel, Fd-3m): pressure slope of the gap 76 meV/GPa (298 K, indirect gap, optical absorption)."], "structure": {"origin_choice": 2, "cell": {"a": 7.679, "c": 32.648}, "sites": [["In", "8c", 0, 0, 0], ["In", "8e", 0, 0.25, 0.2045], ["In", "16h", 0, 0.0181, 0.6679], ["S", "16h", 0, 0.0066, 0.7493], ["S", "16h", 0, 0.0119, 0.0778], ["S", "16h", 0, 0.0217, 0.4129]], "relaxed_in": "r²SCAN", "starting_structure": "a measured one from the Crystallography Open Database"}, "ground_state": {"method": "r²SCAN", "program": "dft", "energy_above_hull_meV_per_atom": 0, "band_gap_eV": 1.4, "magnetic_order": "none"}, "notes_on_the_results": {"notes": ["With 2% less and more volume (steps of 0.02 in ln V), and the shape and atoms relaxed, the pressure changes by +1.19 and −1.09 GPa, which is a bulk modulus of 57.1 GPa. Each 1% of volume changes a by 0.33% and c by 0.35%.", "The r²SCAN gap changes by +95 meV when squeezed and by −97 meV when stretched, so dE/d ln V is −4.82 eV and dE/dP is 84.4 meV per GPa.", "The least direct gap is given no slope, since the cell folds the bands of a smaller one."]}, "run_times": {"this_property": ["r²SCAN relaxation in a fixed cell, 5 runs (40 atoms, 75 k-points): from 71 s (5 steps) to 3.1 min (6 steps) on 16 vCPUs (AMD EPYC), summing to 9.8 min.", "r²SCAN single point with band energies, 3 runs (40 atoms, 9 k-points, bands at 26 k-points): 21 to 44 s each on 16 vCPUs (AMD EPYC), summing to 1.7 min.", "Together these used 3.1 vCPU-hours."]}}